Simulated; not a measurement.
{"formula": "La2Pd6Au", "space_group": "P-3m1", "property": "relaxed structure and formation energy", "method": {"name": "r²SCAN", "program": "dft", "known_error": "On alloys and other crystals with few anions or none in our tests, it missed measured formation enthalpies by 0.05 eV per atom and volumes by 1.5% on average. Its competing phases and elements may have used any of our builds. Put on one zero, their energies agreed within 0.13 meV per atom in nine of ten, but about one magnetic run in fifty ended in another state."}, "notes": ["A learned potential took the relaxation's first steps, and DFT finished it. No distortion of lower symmetry was looked for, except any that an order of spins or orbitals brings, so the crystal may be unstable against one.", "The values with spin–orbit coupling rest on a further run, with no atom moved. All the others leave it out.", "The hull is built from a list of measured and predicted phases of these elements, in the same method. Most of those were relaxed by a learned potential and then loosely by DFT, which in a few left the potential's cell as it was.", "In our tests the cohesive energies of 22 transition metals missed by 0.4 eV per atom on average, and a compound carries its elements' errors in proportion.", "The states at the Fermi level are averaged over about 0.1 eV.", "The formation energy is relative to double hcp La, fcc Pd (ferromagnetic in r²SCAN, unlike the real metal; the moments lower that metal by about 10 meV per Pd atom) and fcc Au.", "Our list of phases has no other structure of this formula, so none was compared."], "values": {"formation_energy_eV_per_atom": -0.712, "energy_above_hull_meV_per_atom": 62, "cohesive_energy_eV_per_atom": 4.7, "band_gap_eV": 0.0, "states_at_fermi_level_per_eV_per_atom": 0.24, "unenhanced_sommerfeld_coefficient_mJ_per_K2_per_mol_of_atoms": 0.57, "density_g_per_cm3": 10.46, "volume_Å3_per_atom": 19.64, "magnetic_order": "none", "formation_energy_with_spin_orbit_eV_per_atom": -0.713, "band_gap_with_spin_orbit_eV": 0.0, "states_at_fermi_level_with_spin_orbit_per_eV_per_atom": 0.25, "dimensions_of_bonding": 3, "is_polar": false, "nearest_neighbours_Å": {"Pd–Au": 2.68, "La–Pd": 2.99}, "neighbours": {"La": "12 Pd (6 at 2.99, 3 at 3.45 and 3 at 3.57 Å), 3 Au at 3.49 Å and 3 La at 4.02 Å", "Pd": "1 Au at 2.68 Å, 6 Pd (2 at 2.72, 2 at 2.76 and 2 at 2.98 Å) and 4 La (2 at 2.99, 1 at 3.45 and 1 at 3.57 Å)", "Au": "6 Pd at 2.68 Å and 6 La at 3.49 Å [distorted icosahedron]"}, "lowest_mixture_of_other_formulas": [{"formula": "La4Pd12Au", "space_group": "Im-3m", "share_of_atoms": 0.809, "formation_energy_eV_per_atom": -0.799, "structure_is_from": "Alexandria"}, {"formula": "LaPd2Au3", "space_group": "Imm2", "share_of_atoms": 0.095, "formation_energy_eV_per_atom": -0.694, "structure_is_by_analogy": true}, {"formula": "LaPd4Au", "space_group": "Cmmm", "share_of_atoms": 0.095, "formation_energy_eV_per_atom": -0.644, "structure_is_by_analogy": true}], "energy_above_that_mixture_meV_per_atom": 62}, "structure": {"cell": {"a": 5.7, "c": 6.282}, "sites": [["La", "2d", "1/3", "2/3", 0.1831], ["Pd", "6i", 0.1741, 0.8259, 0.6721], ["Au", "1a", 0, 0, 0]], "relaxed_in": "r²SCAN", "before_relaxation": {"source": "a calculated one from the Alexandria database", "space_group": "P-3m1", "cell": {"a": 5.752, "c": 6.313}, "sites": [["La", "2d", "1/3", "2/3", 0.1824], ["Pd", "6i", 0.1744, 0.8256, 0.6722], ["Au", "1a", 0, 0, 0]]}}, "notes_on_the_results": {"notes": ["No lower state came from starting with parallel spins."]}, "run_times": {"relaxation_and_ground_state": ["The learned potential PET-MAD, first guess at the structure, which DFT may not use (9 atoms): 10 s on 4 vCPUs (AMD EPYC).", "r²SCAN single point, 5 runs (9 atoms): from 8 s (180 k-points, light settings) to 26 s (600 k-points) on 4 vCPUs (Intel Xeon), summing to 87 s.", "r²SCAN relaxation (9 atoms, 288 k-points, 4 steps): 13 s on 16 vCPUs (Intel Xeon).", "r²SCAN single point with band energies (9 atoms, 336 k-points, bands at 189 k-points): 19 s on 16 vCPUs (Intel Xeon).", "r²SCAN single point with density of states (9 atoms, 5×5×5 k-mesh, 10×10×10 k-mesh for the density of states): 29 s on 4 vCPUs (Intel Xeon).", "r²SCAN+SOC single point with density of states (9 atoms, 5×5×5 k-mesh, 10×10×10 k-mesh for the density of states): 23 s on 16 vCPUs (Intel Xeon).", "Together these used 23 vCPU-minutes."]}}